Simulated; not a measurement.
{"formula": "SrAg6F8", "space_group": "R-3", "property": "dielectric response", "method": {"name": "r²SCAN perturbation theory, at 0 K", "program": "dft", "known_error": "In our tests against measurements, in r²SCAN, electronic permittivities under 5, in transition metals' compounds, were typically 10% off (4 crystals), and static ones under 20 were 4% off (85, mostly measured at room temperature)."}, "notes": ["In our tests on crystals that have gaps under 1.5 eV and no Pb or Bi, the electronic permittivity was up to 40% off.", "The indices and the reflectance, at normal incidence, hold well below the gap and above the vibrations, and the polarisability is by Clausius and Mossotti's relation. A single permittivity is a mean over directions, and the single index and the reflectance follow from the mean electronic permittivity. The principal indices are listed lowest first, and the birefringence is their spread.", "Tensors have x along a and y in the plane of a and b, and a Born tensor is that of the atom at its site's listed position, with a row for each direction of the field. An element's sites are numbered in the structure's order.", "The listed frequencies are harmonic, at Γ and transverse, with each degenerate set given once. Stability away from Γ wasn't calculated.", "The remaining notes are on the crystal's structure and ground state.", "r²SCAN puts Cu's and Ag's filled d levels too high, so such a compound's gap is typically 1 to 2 eV too narrow, and can close."], "caution": "Some of these results are doubtful; see the notes after them.", "values": {"static_permittivity": 10.1, "electronic_permittivity": 3.39, "ionic_permittivity": 6.76, "refractive_index": 1.84, "principal_refractive_indices": [1.841, 1.841, 1.844], "birefringence": 0.004, "reflectance_below_the_gap": 0.088, "electronic_polarisability_Å3_per_formula_unit": 24.8, "static_permittivity_tensor": [[9.91, 0, 0], [0, 9.91, 0], [0, 0, 10.6]], "electronic_permittivity_tensor": [[3.39, 0, 0], [0, 3.39, 0], [0, 0, 3.4]], "born_charges_e": [{"site": "Ag", "mean": 1.25, "tensor": [[1.17, -0.15, 0], [-0.22, 1.4, 0.17], [0.04, 0.16, 1.19]]}, {"site": "Sr", "mean": 2.71, "tensor": [[2.68, -0.13, 0], [0.13, 2.68, 0], [0, 0, 2.77]]}, {"site": "F1", "mean": -1.23, "tensor": [[-1.29, -0.15, 0], [0.15, -1.29, 0], [0, 0, -1.12]]}, {"site": "F2", "mean": -1.29, "tensor": [[-1.32, 0.07, -0.21], [0, -1.28, -0.12], [-0.27, -0.06, -1.28]]}], "infrared_active_frequencies_cm-1": [42, 53, 62, 66, 116, 129, 153, 165, 211, 237, 253, 290, 295, 321], "permittivity_that_each_adds": [0.67, 0.45, 0.11, 0.04, 1.84, 1.06, 0.21, 0.38, 1.16, 0.15, 0.12, 0.05, 0.15, 0.38], "other_optical_frequencies_cm-1": [31, 64, 70, 74, 97, 99, 127, 155, 200, 218, 276, 297, 318, 366], "highest_polar_longitudinal_frequency_cm-1": 364}, "structure": {"cell": {"a": 9.522, "c": 8.954}, "sites": [["Ag", "18f", 0.0041, 0.2192, 0.3805], ["Sr", "3a", 0, 0, 0], ["F", "6c", 0, 0, 0.2815], ["F", "18f", 0.0446, 0.7811, 0.101]], "relaxed_in": "r²SCAN", "starting_structure": "a calculated one from the Alexandria database"}, "ground_state": {"method": "r²SCAN", "program": "dft", "energy_above_hull_meV_per_atom": 58, "magnetic_order": "none"}, "notes_on_the_results": {"notes": ["The least direct gap is only 1.26 eV in r²SCAN, whose gaps are usually too narrow, so the electronic permittivity and the figures that grow with it may be too large. In our tests r²SCAN's ε∞ was 7% above measurement in GaAs, but 29% in Cu₂O, whose band edge has d states.", "Of the 6.76 that the ions add to the mean permittivity, 1.84 comes from the vibration at 116 cm⁻¹ (kinetic energy 82% F and 12% Ag), 1.16 from that at 211 cm⁻¹ (85% F and 11% Ag) and 1.06 from that at 129 cm⁻¹ (73% F and 25% Ag). The lowest vibration that adds 0.1 or more is at 42 cm⁻¹ (80% Ag and 15% F), and adds 0.67. The polar vibrations' mean frequency, weighted by what each adds and taken over inverse squares, is 90 cm⁻¹.", "The lowest optical vibration's kinetic energy is 84% Ag and 16% F, and the highest one's 98% F.", "The structure's symmetry forbids piezoelectricity."]}, "run_times": {"this_property": ["r²SCAN DFPT Γ-point phonons, permittivity and Born charges with their ground state (15 atoms, 5×5×5 k-mesh, further k-points of its own for the field's response): 67 s on 16 vCPUs (AMD EPYC)."]}}